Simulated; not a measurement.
{"guest": "Zn", "face": "tetragonal MoSi₂(110)", "about": "Zn in place of Mo, from the face inwards. That bears on whether it gathers at the face of a growing film of MoSi2, or is buried in it. The face was cut from the crystal with a = 3.22, c = 7.87 Å, with Mo and Si outermost.", "method": "Plane-wave PAW DFT in VASP 6.6.1, with its usual datasets at 450 eV. rev-vdW-DF2 made the structures, from the proposals of the learned potential PET-MAD. RPBE, BEEF-vdW and r²SCAN+rVV10 are single points on those, with all lengths scaled to each one's own lattice. The face is an ideal one, in a small cell with no other defect, and energies are electronic unless they say otherwise. The slab is Mo18Si36, 11.4 Å thick with its lowest 18 atoms held, in a cell of 0.54 nm² by 24.9 Å. Its k-mesh is 3×3 for structures and 5×5 for energies, which are extrapolated from a Gaussian smearing of 0.2 eV, and have a dipole correction. The slab's runs have no spin, and each state was tested for a magnet from one start in rev-vdW-DF2. Against rev-vdW-DF2's, lengths are +0.5% in RPBE, +0.0% in BEEF-vdW, -0.5% in r²SCAN+rVV10. The guest is counted from solid Zn, and the atom that it replaces from solid Mo, which needn't be in equilibrium with this compound.", "search": "One Mo atom was replaced in each of 3 of its planes. At each site, PET-MAD relaxed 32 starts up to 1.5 Å off the site, and DFT the lowest one or two that stayed within 2.4 Å of it and left the other atoms on theirs. Any structure in which whole planes of the film had slid was set aside, even if lower, since these values are for the unfaulted film. The guest may be lower between the atoms, on top of the face, or where a neighbour has filled the site, none of which is sought here, and nor is any barrier.", "known_errors": ["Our check against measurements, mostly quoted ones, had only lone atoms in pure metals, with no halogen and only two on a lattice site. It added the interstitials' zero-point energies. For the deepest H's energy against the enthalpy of solution in the bulk, in 14 cases (H), rev-vdW-DF2 was off by a mean 0.11 eV (24% of their mean size), and by 21% in the changes between them, which met our mark. The first figure is 42% in RPBE, 52% in BEEF-vdW and 23% in r²SCAN+rVV10. For the face's state against the deepest, beside the enthalpy of segregation, in 15 cases (C, S, Si and H), rev-vdW-DF2 was off by a mean 0.29 eV (23% of their mean size), and by 56% in the changes between them, which missed our mark. The first figure is 25% in RPBE, 25% in BEEF-vdW and 30% in r²SCAN+rVV10. Those on a lattice site were off by 0.70 eV (50%) and 0.75 eV (79%), against measurements that we had marked beforehand as weak.", "In random samples, the differences between a case's states and tops moved by a mean 0.01 eV (1% of their mean size) and at most 0.10 eV, in 174 cases, with two more k-points each way in rev-vdW-DF2. Lone atoms' formation energies then moved by a mean 0.01 eV (1% of their mean size) and at most 0.14 eV, in 171 cases. The Bader charges' grid wasn't tested.", "Our DFT code, a second code with its own datasets, differed on the energies between states and tops by a mean 0.02 eV (1% of their mean size) and at most 0.14 eV, in 122 cases, and in r²SCAN+rVV10 by a mean 0.02 eV (1% of their mean size) and at most 0.15 eV, in 122 cases. It didn't repeat the formation energies.", "On lattice sites, a larger slab moved those differences in rev-vdW-DF2 by a mean 0.11 eV (13% of their mean size) and at most 0.53 eV, in 18 cases, and the formation energies by a mean 0.09 eV (5% of their mean size) and at most 0.59 eV, in 20 cases.", "Between the atoms, a larger slab moved those differences in rev-vdW-DF2 by a mean 0.08 eV (4% of their mean size) and at most 0.37 eV, in 9 cases, and the formation energies by a mean 0.05 eV (4% of their mean size) and at most 0.20 eV, in 9 cases.", "With three times the starts, on the same potential, 1 of 119 states and 1 of 15 tops were new or over 0.05 eV lower."], "sites": [{"site_under_the_outermost_atoms_Å": 0.1, "the_guest_lies": "in the site", "formation_energy_eV": {"rev-vdW-DF2": 0.8, "RPBE": 0.96, "BEEF-vdW": 0.97, "r²SCAN+rVV10": 1.0, "range": "0.20 eV, 21% of their mean size", "signs": "agree"}, "energy_over_that_at_4.6_Å_eV": {"rev-vdW-DF2": -2.82, "RPBE": -2.71, "BEEF-vdW": -2.83, "r²SCAN+rVV10": -3.03, "range": "0.32 eV, 11% of their mean size", "signs": "agree"}, "in_rev-vdW-DF2": {"move_off_the_site_Å": 0.0, "height_over_the_clean_face's_outermost_atoms_Å": -0.1, "nearest_neighbours_Å": {"Si": [2.6, 2.6, 2.68, 2.68, 2.68, 2.68, 2.68, 2.69], "Mo": [3.13, 3.13]}, "bader_charge_e": 0.09, "largest_move_of_a_film_atom_Å": 0.09, "it_and_its_neighbours_Å": "Zn 0.00 0.00 -0.10; Si -0.66 1.14 -2.34; Si 0.66 -1.14 -2.34; Si 1.38 2.30 0.03; Si -2.68 -0.04 0.03; Si 2.68 0.04 0.03; Si -1.38 -2.30 0.03; Si 1.34 -2.32 0.06; Si -1.34 2.32 0.06; Mo 1.94 1.12 -2.28; Mo -1.95 -1.12 -2.29"}}, {"site_under_the_outermost_atoms_Å": 2.3, "the_guest_lies": "in the site", "formation_energy_eV": {"rev-vdW-DF2": 3.3, "RPBE": 3.38, "BEEF-vdW": 3.52, "r²SCAN+rVV10": 3.73, "range": "0.43 eV, 12% of their mean size", "signs": "agree"}, "energy_over_that_at_4.6_Å_eV": {"rev-vdW-DF2": -0.32, "RPBE": -0.29, "BEEF-vdW": -0.28, "r²SCAN+rVV10": -0.29, "range": "0.04 eV, 14% of their mean size", "signs": "agree"}, "in_rev-vdW-DF2": {"move_off_the_site_Å": 0.35, "height_over_the_clean_face's_outermost_atoms_Å": -1.95, "nearest_neighbours_Å": {"Si": [2.67, 2.67, 2.67, 2.67, 2.68, 2.68, 2.69, 2.69, 2.87, 2.87], "Mo": [2.89, 2.89]}, "bader_charge_e": 0.25, "largest_move_of_a_film_atom_Å": 0.39, "it_and_its_neighbours_Å": "Zn 0.00 0.00 -1.95; Si -1.36 -2.28 -2.26; Si -2.65 -0.04 -2.26; Si 2.65 0.04 -2.26; Si 1.36 2.28 -2.26; Si 0.65 -1.13 0.39; Si -0.65 1.13 0.39; Si 1.34 -2.32 -2.22; Si -1.34 2.32 -2.22; Si 0.64 -1.10 -4.53; Si -0.64 1.10 -4.53; Mo -1.94 -1.12 -0.13; Mo 1.94 1.12 -0.13"}}, {"site_under_the_outermost_atoms_Å": 4.6, "the_guest_lies": "in the site", "formation_energy_eV": {"rev-vdW-DF2": 3.62, "RPBE": 3.67, "BEEF-vdW": 3.8, "r²SCAN+rVV10": 4.03, "range": "0.41 eV, 11% of their mean size", "signs": "agree"}, "in_rev-vdW-DF2": {"move_off_the_site_Å": 0.2, "height_over_the_clean_face's_outermost_atoms_Å": -4.36, "nearest_neighbours_Å": {"Si": [2.62, 2.62, 2.66, 2.66, 2.66, 2.66, 2.68, 2.68, 2.8, 2.8], "Mo": [3.06, 3.06]}, "bader_charge_e": 0.23, "largest_move_of_a_film_atom_Å": 0.17, "it_and_its_neighbours_Å": "Zn 0.00 0.00 -4.36; Si 0.66 -1.14 -2.09; Si -0.66 1.14 -2.09; Si 2.66 0.04 -4.54; Si 1.36 2.28 -4.54; Si -2.66 -0.04 -4.54; Si -1.37 -2.28 -4.54; Si -1.34 2.32 -4.53; Si 1.34 -2.32 -4.53; Si -0.64 1.11 -6.85; Si 0.64 -1.11 -6.85; Mo 1.96 1.13 -2.29; Mo -1.96 -1.13 -2.29"}}], "run_times": ["rev-vdW-DF2 single points on a crystal at several volumes in VASP, 3 runs (1 to 3 atoms): 353 to 471 s each on 16 vCPUs (AMD EPYC).", "RPBE single points on a crystal at several volumes in VASP, 3 runs (1 to 3 atoms): 25 to 72 s each on 16 vCPUs (AMD EPYC).", "BEEF-vdW single points on a crystal at several volumes in VASP, 3 runs (1 to 3 atoms): 263 to 454 s each on 16 vCPUs (AMD EPYC, Intel Xeon).", "r²SCAN+rVV10 single points on a crystal at several volumes in VASP, 3 runs (1 to 3 atoms): 94 to 568 s each on 16 vCPUs (AMD EPYC).", "a search with the learned potential PET-MAD, 4 runs (54 atoms): 43 to 50 s each on 16 vCPUs (AMD EPYC).", "rev-vdW-DF2 relaxation of a slab in VASP, with the learned potential PET-MAD choosing the steps, 5 runs (54 atoms): 353 to 746 s each on 16 vCPUs (AMD EPYC, Intel Xeon).", "rev-vdW-DF2 single point on a slab in VASP, with Bader's charges by critic2, 4 runs (54 atoms): 416 to 608 s each on 16 vCPUs (AMD EPYC, Intel Xeon).", "RPBE, BEEF-vdW and r²SCAN+rVV10 single points on a slab in VASP, 4 runs (54 atoms): 1,920 to 2,717 s each on 16 vCPUs (AMD EPYC).", "rev-vdW-DF2 test for spin in VASP, 4 runs (54 atoms): 785 to 7,858 s each on 16 vCPUs (AMD EPYC)."]}